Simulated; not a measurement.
{"formula": "Mg2In2S5", "space_group": "P-3m1", "property": "relaxed structure and formation energy", "method": {"name": "r²SCAN+rVV10", "program": "dft", "known_error": "On layered crystals in our tests, it missed measured formation enthalpies by 0.08 eV per atom and volumes by 1.9% on average. Its competing phases and elements may have used any of our builds. Put on one zero, their energies agreed within 0.13 meV per atom in nine of ten, but about one magnetic run in fifty ended in another state."}, "notes": ["The hull is built from a list of measured and predicted phases of these elements, in the same method. Most of those were relaxed by a learned potential and then loosely by DFT, which in a few left the potential's cell as it was.", "A label such as S1 counts that element's sites, in the structure's order.", "The formation energy is relative to hcp Mg, fcc In and orthorhombic S₈.", "Our list of phases has no other structure of this formula, so none was compared.", "The gap in r²SCAN+rVV10 is typically 20 to 30% too narrow, by our tests."], "structure": {"cell": {"a": 3.844, "c": 15.646}, "sites": [["Mg", "2d", "1/3", "2/3", 0.0952], ["In", "2d", "1/3", "2/3", 0.6711], ["S", "1a", 0, 0, 0], ["S", "2d", "1/3", "2/3", 0.4025], ["S", "2d", "1/3", "2/3", 0.8229]], "relaxed_in": "r²SCAN+rVV10", "before_relaxation": {"source": "a calculated one, made by putting other elements into a structure from the Materials Project or the Crystallography Open Database and relaxing it with the learned potential PET-OMat", "space_group": "P-3m1", "cell": {"a": 3.882, "c": 16.787}, "sites": [["Mg", "2d", "1/3", "2/3", 0.0888], ["In", "2d", "1/3", "2/3", 0.692], ["S", "1a", 0, 0, 0], ["S", "2d", "1/3", "2/3", 0.3776], ["S", "2d", "1/3", "2/3", 0.8348]]}}, "values": {"formation_energy_eV_per_atom": -1.158, "energy_above_hull_meV_per_atom": 41, "cohesive_energy_eV_per_atom": 3.86, "band_gap_eV": 1.64, "gap_is_direct": true, "least_direct_gap_eV": 1.64, "density_g_per_cm3": 3.64, "volume_Å3_per_atom": 22.24, "magnetic_order": "none", "dimensions_of_bonding": 2, "is_polar": false, "nearest_neighbours_Å": {"In–S": 2.37, "Mg–S": 2.56}, "neighbours": {"Mg": "6 S (3 at 2.56 and 3 at 2.67 Å) [MgS₆ octahedron, angles 85 to 97°]", "In": "4 S (1 at 2.37 and 3 at 2.50 Å) [InS₄ tetrahedron, angles 100 to 117°]", "S1": "6 Mg at 2.67 Å", "S2": "3 In at 2.50 Å", "S3": "1 In at 2.37 Å and 3 Mg at 2.56 Å"}, "shortest_distances_of_other_pairs_Å": {"Mg–Mg": 3.71, "In–In": 3.84}, "lowest_mixture_of_other_formulas": [{"formula": "MgIn2S4", "space_group": "Fd-3m", "share_of_atoms": 0.778, "formation_energy_eV_per_atom": -1.055, "structure_is_from": "the Materials Project"}, {"formula": "MgS", "space_group": "Fm-3m", "share_of_atoms": 0.222, "formation_energy_eV_per_atom": -1.699, "structure_is_from": "the Materials Project"}], "energy_above_that_mixture_meV_per_atom": 41}, "notes_on_the_results": {"notes": ["DFT reaches this structure both by itself and after a learned potential has taken the relaxation's first steps. No distortion of lower symmetry was looked for, except any that an order of spins or orbitals brings, so the crystal may be unstable against one.", "Through its 6 S, Mg shares edges with 9 Mg, and corners with 3 Mg (Mg–S–Mg 180°) and 3 In. Through its 4 S, In shares corners with 3 Mg and 6 In (In–S–In 100°).", "The strongest bonds, judged by their lengths, form layers, and the shortest contact between those is S–S at 3.77 Å.", "No moments survive from a start with parallel spins.", "The band gap is direct, at Γ."]}, "run_times": {"relaxation_and_ground_state": ["r²SCAN+rVV10 single point, 2 runs (9 atoms, 72 k-points, spin-polarised): 11 to 14 s each on 4 vCPUs (AMD EPYC).", "r²SCAN+rVV10 relaxation, 3 runs (9 atoms): from 5 s (36 k-points, 4 steps) to 13 s (36 k-points, 6 steps) on 4 vCPUs, summing to 25 s.", "r²SCAN+rVV10 relaxation (9 atoms, 225 k-points, 2 steps): 4 s on 16 vCPUs (AMD EPYC).", "r²SCAN+rVV10 single point with band energies, 2 runs (9 atoms, 72 k-points): 8 s (bands at 3 k-points) and 10 s (bands at 38 k-points) on 4 vCPUs.", "Together these used 5.6 vCPU-minutes."]}}